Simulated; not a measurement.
{"formula": "Y2Ga12Al", "space_group": "P4/nbm", "property": "Bader charges", "method": {"name": "r²SCAN, with Bader's analysis of the density", "program": "our DFT code", "known_error": "In our tests on over 100 crystals, our DFT code's and VASP's mean charges of an element differed by 0.01 e in the median, and by about 0.3 e at most, in perchlorates, where our DFT code's match a calculation with all the electrons."}, "notes": ["Sites are numbered by element in the order of the structure's list, and are given only where an element's atoms differ by 0.05 e or more.", "A Bader charge is not an oxidation state: in a salt it's usually smaller, and in an alloy it also counts how the atoms share the space.", "Our own script averages the atoms' charges, and gives any maximum of the density on a bond between two like atoms of a non-metal or metalloid to those atoms.", "Electrons between the atoms, as in an electride, count as an atom's unless the density has a maximum there."], "structure": {"origin_choice": 2, "cell": {"a": 5.821, "c": 16.803}, "sites": [["Y", "4h", 0.75, 0.25, 0.275], ["Ga", "4g", 0.25, 0.25, 0.2015], ["Ga", "4g", 0.25, 0.25, 0.3469], ["Ga", "8m", 0.0008, 0.9992, 0.1052], ["Ga", "8m", 0.0692, 0.9308, 0.5666], ["Al", "2c", 0.75, 0.25, 0]], "relaxed_in": "r²SCAN", "starting_structure": "a calculated one from the Alexandria database"}, "values": {"mean_charges_e": {"Y": 1.6, "Ga": -0.37, "Al": 1.27}, "charges_of_unlike_sites_e": {"Ga1": -0.69, "Ga2": -0.63, "Ga3": -0.36, "Ga4": -0.09}, "mean_basin_volumes_Å3": {"Y": 16.9, "Ga": 19.9, "Al": 11.4}}, "ground_state": {"method": "r²SCAN", "program": "our DFT code", "energy_above_hull_meV_per_atom": 49, "magnetic_order": "none"}, "run_times": {"this_property": ["Our DFT code, r²SCAN single point with Bader charges (30 atoms, 144 k-points): 43 s on 16 vCPUs (Intel Xeon)."]}}